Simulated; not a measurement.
{"formula": "BaCa2LaIr", "space_group": "P4/mmm", "property": "Mössbauer parameters", "of": {"nucleus": "193Ir"}, "method": {"name": "r²SCAN", "program": "dft", "known_error": "These runs use's own PAW data, which differ from the ground state's."}, "notes": ["Spin–orbit coupling is left out, which can move the gradients at and beside Ir. In our tests it moved some heavy elements' by next to nothing, and Bi's in Bi₂Se₃ by over half."], "values": {"sites": {"Ir": {"isomer_shift_mm_per_s": 2.88, "quadrupole_splitting_mm_per_s": 4.08, "Vzz_1e21_V_per_m2": 26.4, "asymmetry": 0, "Vzz_axis": "along c (towards a neighbouring La)"}}}, "structure": {"cell": {"a": 5.836, "c": 5.528}, "sites": [["Ba", "1a", 0, 0, 0], ["Ca", "2e", 0, 0.5, 0.5], ["La", "1c", 0.5, 0.5, 0], ["Ir", "1d", 0.5, 0.5, 0.5]], "relaxed_in": "r²SCAN", "starting_structure": "a calculated one from the Alexandria database"}, "ground_state": {"method": "r²SCAN", "program": "dft", "energy_above_hull_meV_per_atom": null, "magnetic_order": null}, "notes_on_the_results": {"notes": ["The parameters are for atoms at rest. Velocities are for the γ ray of 73 keV. The splitting has the sign of eQVzz, for the ground level's tabulated quadrupole moment Q of +751 mb (Stone, IAEA, INDC(NDS)-0833, 2021).", "By Löwdin's projections in the DFT code, Ir's d orbitals hold 8.22 electrons, and dxy + dx²−y² − (dxz + dyz)/2 − dz² is +0.18, with z along the axis of Vzz. These counts move charge from anions to cations, so they compare only between sites with like neighbours, and to about 0.03 electron. A positive imbalance makes Vzz more positive, but uneven p orbitals, which aren't counted, often outweigh it.", "The isomer shift is against Ir metal, from the density at the nucleus by a straight line that is fitted to the measured shifts of 7 sites. So few sites make the known error itself unsure, and five of them are complex ions, which we calculated in salts of our own choice.", "The remaining notes are on the crystal's structure and ground state.", "We don't give the energy above the hull, which is in doubt."]}, "run_times": {"this_property": ["r²SCAN single point with electric field gradients (5 atoms, 2,000 k-points): 42 s on 4 vCPUs (Intel Xeon).", "r²SCAN single point with electric field gradients on a coarser k-mesh as a check (5 atoms, 972 k-points): 17 s on 4 vCPUs (Intel Xeon).", "r²SCAN single point (5 atoms, 432 k-points): 13 s on 4 vCPUs (AMD EPYC).", "Together these used 4.8 vCPU-minutes."]}}